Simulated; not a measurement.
{"formula": "Rh4Ge3Si", "space_group": "Pm", "property": "electric field gradients and quadrupole couplings", "method": {"name": "r²SCAN", "program": "dft", "known_error": "In our tests on 74 crystals, 83 quadrupole couplings of various elements lay typically 10% from the measured ones, and within 25% four times in five, though small ones can be far off."}, "notes": ["The gradients are for atoms at rest. Vzz is the tensor's principal value of largest size. A coupling is the size of eQVzz/h, for the isotope's tabulated quadrupole moment Q (Stone, IAEA, INDC(NDS)-0833, 2021). A site's number counts its element's sites in the structure's order."], "caution": "Some of these results are doubtful; see the notes after them.", "values": {"sites": {"Rh1": {"Vzz_1e21_V_per_m2": 5.88, "asymmetry": 0.39}, "Rh2": {"Vzz_1e21_V_per_m2": 6.13, "asymmetry": 0.41}, "Rh3": {"Vzz_1e21_V_per_m2": 6.31, "asymmetry": 0.26}, "Rh4": {"Vzz_1e21_V_per_m2": 6.05, "asymmetry": 0.43}, "Ge1": {"Vzz_1e21_V_per_m2": -8.17, "asymmetry": 0.38, "Vzz_axis": "at 18° to its shortest bond (to Rh)", "isotope": "73Ge", "quadrupole_coupling_size_MHz": 38.7, "highest_NQR_line_MHz": 6.38}, "Ge2": {"Vzz_1e21_V_per_m2": -8.36, "asymmetry": 0.38, "Vzz_axis": "at 43° to its shortest bond (to Rh)", "isotope": "73Ge", "quadrupole_coupling_size_MHz": 39.6, "highest_NQR_line_MHz": 6.53}, "Ge3": {"Vzz_1e21_V_per_m2": -8.96, "asymmetry": 0.38, "Vzz_axis": "at 16° to its shortest bond (to Rh)", "isotope": "73Ge", "quadrupole_coupling_size_MHz": 42.4, "highest_NQR_line_MHz": 6.99}, "Si": {"Vzz_1e21_V_per_m2": -3.31, "asymmetry": 0.21}}}, "structure": {"cell": {"a": 5.638, "b": 3.245, "c": 6.436, "beta": 89.89}, "sites": [["Rh", "1a", 0, 0, 0], ["Rh", "1a", 0.4904, 0, 0.0902], ["Rh", "1b", 0.0046, 0.5, 0.583], ["Rh", "1b", 0.4986, 0.5, 0.4854], ["Ge", "1a", 0.3092, 0, 0.7262], ["Ge", "1a", 0.811, 0, 0.3508], ["Ge", "1b", 0.6908, 0.5, 0.8515], ["Si", "1b", 0.19, 0.5, 0.226]], "relaxed_in": "r²SCAN", "starting_structure": "a calculated one from the Open Quantum Materials Database"}, "ground_state": {"method": "r²SCAN", "program": "dft", "energy_above_hull_meV_per_atom": 10, "magnetic_order": "none"}, "notes_on_the_results": {"notes": ["By Löwdin's projections, Ge1's p orbital along the axis of Vzz holds 0.99 electrons, and the two across it 0.85 each on average; Ge2's p orbital along the axis of Vzz holds 0.99 electrons, and the two across it 0.86 each on average; Ge3's p orbital along the axis of Vzz holds 0.99 electrons, and the two across it 0.85 each on average. These counts move charge from anions to cations, so they compare only between sites with like neighbours, and to about 0.03 electron. In our tests an imbalance of under 0.2 electron followed the gradient poorly.", "At Rh1, Rh2, Rh3, Rh4 and Si, a coarser mesh of k-points may change the gradient by up to a quarter, or by 0.04 × 10²¹ V/m² where it is small."]}, "run_times": {"this_property": ["r²SCAN single point with electric field gradients, 2 runs (8 atoms): 32 s (1,540 k-points) and 82 s (3,240 k-points) on 16 vCPUs (AMD EPYC).", "r²SCAN single point (8 atoms, 720 k-points): 23 s on 16 vCPUs (AMD EPYC).", "Together these used 37 vCPU-minutes."]}}